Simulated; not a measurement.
{"material": "amorphous Hf₆₄Lu₃₀Ti₆ oxide", "nominal_atomic_percent": {"Hf": 22.46, "Lu": 10.53, "O": 64.91, "Ti": 2.11}, "how_its_cells_were_made": "The learned potential PET-MAD-S 1.6 cooled 6 melts of about 98 atoms (starting temperature 4000 to 4500 K) at 97 to 270 K/ps, with its pressure corrected to DFT's, to 45% of their starting temperature, and then to 300 K in a few ps. VASP, in r²SCAN+rVV10 without spin, then relaxed each glass's atoms and volume at 0 K. Springs kept the hot anions from pairing. So fast a quench leaves more disorder than a real glass has, and the composition may really crystallise or unmix.", "cell": "Number 2 of 5. One cell's values scatter about the glass's.", "atoms_in_the_cell": {"Hf": 22, "Lu": 10, "O": 63, "Ti": 2}, "structure": {"method": "A learned potential's quench, last relaxed in r²SCAN+rVV10 by our DFT code.", "cubic_cell_side_angstrom": 10.693, "positions_angstrom": {"Hf": [[3.92, 0.59, 7.96], [6.78, 9.63, 7.94], [4.33, 6.49, 7.09], [8.83, 1.25, 8.25], [2.94, 0.1, 0.33], [5.66, 10.44, 2.41], [1.03, 5.75, 8.49], [3.84, 9.32, 5.27], [5.01, 8.18, 10.07], [9.33, 6.32, 2.8], [1.66, 2.77, 9.5], [4.4, 3.87, 2.73], [8.35, 8.83, 0.22], [7.05, 5.35, 0.89], [0.34, 3.17, 3.6], [4.07, 7.3, 2.31], [0.77, 10.59, 6.0], [9.13, 3.91, 9.68], [10.65, 0.82, 0.74], [9.76, 7.82, 5.93], [1.58, 8.78, 8.76], [9.86, 4.42, 6.41]], "Lu": [[1.25, 6.13, 0.97], [6.54, 5.37, 4.86], [2.43, 3.06, 6.24], [0.52, 8.94, 2.99], [6.02, 1.34, 5.43], [7.41, 6.25, 7.99], [5.89, 1.85, 10.58], [1.86, 6.12, 4.83], [8.02, 2.82, 2.73], [2.66, 0.99, 3.29]], "O": [[7.92, 8.57, 6.52], [7.14, 7.99, 9.38], [4.97, 6.17, 9.2], [3.22, 7.52, 5.61], [4.23, 1.14, 1.65], [10.02, 1.92, 2.35], [3.19, 5.03, 6.27], [5.28, 10.19, 6.47], [8.51, 5.9, 5.94], [7.7, 2.27, 9.68], [8.05, 7.62, 3.91], [9.55, 5.57, 8.37], [0.86, 3.83, 7.72], [5.49, 6.69, 0.94], [4.75, 5.67, 3.52], [8.51, 10.13, 9.24], [1.52, 10.51, 1.87], [2.74, 3.17, 3.55], [2.12, 1.63, 7.87], [4.11, 9.25, 1.28], [10.29, 1.01, 6.98], [4.38, 2.01, 6.62], [10.48, 7.47, 1.66], [5.93, 5.17, 6.91], [5.1, 8.61, 3.57], [6.6, 9.34, 0.89], [1.1, 10.35, 10.02], [7.4, 5.03, 9.68], [3.22, 7.08, 0.2], [10.19, 9.54, 4.84], [2.57, 7.08, 8.14], [7.39, 0.73, 7.0], [1.72, 1.96, 0.69], [3.42, 9.53, 9.46], [10.33, 2.04, 9.76], [0.86, 4.24, 5.2], [8.22, 6.94, 1.07], [2.63, 9.98, 6.93], [6.95, 10.37, 4.1], [2.12, 9.83, 4.36], [9.57, 9.94, 1.36], [3.68, 1.64, 9.77], [5.99, 3.18, 3.99], [0.42, 6.32, 6.58], [1.21, 1.6, 4.82], [3.16, 5.05, 1.57], [5.8, 7.33, 5.61], [2.82, 4.52, 9.46], [8.83, 3.25, 7.64], [4.47, 0.41, 4.13], [5.65, 0.08, 9.21], [7.61, 5.08, 2.91], [0.22, 8.92, 7.25], [0.62, 7.34, 9.76], [2.19, 7.29, 2.87], [10.59, 7.07, 4.24], [0.42, 4.56, 10.24], [0.16, 4.92, 2.57], [9.25, 3.38, 4.57], [8.54, 3.89, 0.95], [5.17, 8.27, 8.0], [6.81, 1.32, 1.77], [5.35, 3.95, 0.8]], "Ti": [[4.04, 5.33, 10.54], [6.88, 8.6, 4.79]]}}, "density": {"method": "The volume that VASP's r²SCAN+rVV10 gave after the learned potential's quench.", "known_error": "It was 4% from the measured density (root mean square) in 45 oxide glasses and dense films.", "g_per_cm3": 9.21}, "thermal_conductivity": {"method": "Calculated by the harmonic theory of Allen and Feldman, in r²SCAN+rVV10 without spin, by our plane-wave PAW DFT code. That relaxed the cell's atoms again at its volume, to 0.003 eV/Å, and found its force constants by perturbation theory, at 500 eV and Γ. They were interpolated to 4×4×4 wavevectors, with the long-ranged forces of the Born charges. A mode's diffusivity sums its couplings to the others by the heat flux, and we gave that sum's delta function a Gaussian's standard deviation of 1.1 meV, which is four spacings of the lower half of the modes. The modes have Bose–Einstein statistics, and the structure is frozen at every temperature. Anharmonicity, the long free paths of sound waves, any electrons' heat and a film's interfaces are left out.", "known_error": "It usually reads low, and it failed its check on films. For about 55 bulk oxide glasses at room temperature, it gave a median 0.8 of the measured value, and 0.65 to 1.1 for eight in ten. About a quarter of those were measured as diffusivities, which we multiplied by our own heat capacities. For 19 oxide and nitride films the median was 0.8 too, but that range was 0.5 to 1.6, and it predicted the changes between one laboratory's films no better than assuming none. In–Zn and In–Ga–Zn oxides read 0.45 to 0.75, and no oxide of Hf or Zr could be checked. Other temperatures are nearly unchecked, and the cold values can be much lower still, as Si₃N₄'s was at 100 K.", "at_300_k_w_per_m_k": 0.804, "along_x_y_and_z_at_300_k_w_per_m_k": [0.778, 0.779, 0.856], "by_temperature_w_per_m_k": {"100 K": 0.388, "150 K": 0.539, "200 K": 0.657, "250 K": 0.743, "300 K": 0.804, "400 K": 0.881, "500 K": 0.923, "600 K": 0.948}}, "dielectric_response": {"method": "Perturbation theory in r²SCAN+rVV10 by our DFT code, on a shifted 2×2×2 mesh, with the ions' part from the harmonic modes at Γ. One soft mode can dominate that part in a cell.", "known_error": "These weren't themselves checked against measurements. In 356 oxide cells both constants were a median 2% above those of a method in VASP, whose static constant erred by about 25% against measured oxides. That one was 1.6 to 1.8 times too high for five of nine films with much La or Zr, and only 0.4 to 0.6 of the four highest measured constants, those of Nb₂O₅, SrTa₂O₆, LaLuO₃ and a bismuth borate.", "electronic_dielectric_constant": 4.3, "static_dielectric_constant": 17.1, "mean_born_charges_e": {"Hf": 4.9, "Lu": 3.8, "O": -2.45, "Ti": 4.43}}, "notes_on_the_results": {"remarks": ["2 of the 6 melts showed Bragg peaks at first, and ended amorphous only when cooled again, faster.", "One melt gave no relaxation. The relaxation stalled."]}, "run_times": ["r²SCAN+rVV10 relaxation, perturbation theory with a field and Allen–Feldman sums in our DFT code (97 atoms): 862 s on 16 vCPUs (AMD EPYC)."]}